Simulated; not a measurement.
{"formula": "SrCuSb", "space_group": "P-6m2", "property": "electric field gradients and quadrupole couplings", "method": {"name": "r²SCAN+rVV10", "program": "dft", "known_error": "In our tests on 74 crystals, 83 quadrupole couplings of various elements lay typically 10% from the measured ones, and within 25% four times in five, though small ones can be far off."}, "notes": ["The gradients are for atoms at rest. Vzz is the tensor's principal value of largest size. A coupling is the size of eQVzz/h, for the isotope's tabulated quadrupole moment Q (Stone, IAEA, INDC(NDS)-0833, 2021).", "Spin–orbit coupling is left out, which can move the gradients at and beside Sb. In our tests it moved some heavy elements' by next to nothing, and Bi's in Bi₂Se₃ by over half."], "caution": "Some of these results are doubtful; see the notes after them.", "values": {"sites": {"Sr": {"Vzz_1e21_V_per_m2": -2.13, "asymmetry": 0.0, "isotope": "87Sr", "quadrupole_coupling_size_MHz": 15.7, "highest_NQR_line_MHz": 2.62}, "Cu": {"Vzz_1e21_V_per_m2": 8.41, "asymmetry": 0.0, "Vzz_axis": "along c", "isotope": "63Cu", "quadrupole_coupling_size_MHz": 44.7, "highest_NQR_line_MHz": 22.4}, "Sb": {"Vzz_1e21_V_per_m2": -6.14, "asymmetry": 0.0, "isotope": "121Sb", "quadrupole_coupling_size_MHz": 80.6, "highest_NQR_line_MHz": 24.2}}}, "structure": {"cell": {"a": 4.444, "c": 4.551}, "sites": [["Sr", "1a", 0, 0, 0], ["Cu", "1d", "1/3", "2/3", 0.5], ["Sb", "1f", "2/3", "1/3", 0.5]], "relaxed_in": "r²SCAN+rVV10", "starting_structure": "a calculated one from the Alexandria database"}, "ground_state": {"method": "r²SCAN+rVV10", "program": "dft", "energy_above_hull_meV_per_atom": 36, "magnetic_order": "none"}, "notes_on_the_results": {"notes": ["By Löwdin's projections, Cu's d orbitals hold 9.79 electrons, and dxy + dx²−y² − (dxz + dyz)/2 − dz² is −0.02, with z along the axis of Vzz. These counts move charge from anions to cations, so they compare only between sites with like neighbours, and to about 0.03 electron. A positive imbalance makes Vzz more positive, but uneven p orbitals, which aren't counted, often outweigh it.", "At Sr and Sb, a coarser mesh of k-points may change the gradient by up to a quarter, or by 0.04 × 10²¹ V/m² where it is small.", "The remaining notes are on the crystal's structure and ground state.", "The crystal lies 36 meV per atom above another structure of this formula, one from the Materials Project in space group P6_3/mmc."]}, "run_times": {"this_property": ["r²SCAN+rVV10 single point with electric field gradients (3 atoms, 25×25×25 k-mesh): 18 s on 16 vCPUs (AMD EPYC).", "r²SCAN+rVV10 single point with electric field gradients (3 atoms, 6,498 k-points): 25 s on 4 vCPUs (AMD EPYC).", "r²SCAN+rVV10 single point (3 atoms, 15×15×15 k-mesh): 29 s on 4 vCPUs (AMD EPYC).", "Together these used 8.4 vCPU-minutes."]}}